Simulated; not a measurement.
{"formula": "HgTcF5", "space_group": "C2/c", "property": "relaxed structure and formation energy", "method": {"name": "r²SCAN", "program": "our DFT code", "known_error": "On oxides and halides in our tests, it missed measured formation enthalpies by 0.07 eV per atom and volumes by 1% on average. Its competing phases and elements may have used any of our builds. Put on one zero, their energies agreed within 0.13 meV per atom in nine of ten, but about one magnetic run in fifty ended in another state."}, "notes": ["The values with spin–orbit coupling rest on a further run, with no atom moved and the spins started along c. All the others leave it out. In our tests on six compounds, our DFT code and VASP differed by 0.01 eV per atom on average in the coupling's effect on the formation energy.", "The hull is built from a list of measured and predicted phases of these elements, in the same method. Most of those were relaxed by a learned potential and then loosely by DFT, which in a few left the potential's cell as it was.", "In our tests the cohesive energies of 22 transition metals missed by 0.4 eV per atom on average, and a compound carries its elements' errors in proportion.", "The density takes Tc's mass number as 98.", "The states at the Fermi level are averaged over about 0.1 eV.", "A label such as F1 counts that element's sites, in the structure's order.", "The formation energy is relative to solid Hg, hcp Tc and F₂ molecules.", "Our list of phases has no other structure of this formula, so none was compared.", "Technetium has no stable isotope, so this crystal is radioactive.", "Without a U, r²SCAN can turn an insulating oxide or halide with moments into a metal.", "r²SCAN can give a metal moments that are too large, or that the real one lacks, and can choose the wrong order."], "caution": "Some of these results are doubtful; see the notes after them.", "structure": {"cell": {"a": 7.472, "b": 7.955, "c": 7.26, "beta": 95.73}, "sites": [["Hg", "4e", 0, 0.4851, 0.25], ["Tc", "4a", 0, 0, 0], ["F", "4e", 0, 0.8975, 0.25], ["F", "8f", 0.0946, 0.208, 0.0986], ["F", "8f", 0.2449, 0.0708, 0.4852]], "relaxed_in": "r²SCAN", "before_relaxation": {"source": "a calculated one from the Alexandria database", "space_group": "C2/c", "cell": {"a": 8.685, "b": 8.464, "c": 7.375, "beta": 108.56}, "sites": [["Hg", "4e", 0, 0.4893, 0.25], ["Tc", "4a", 0, 0, 0], ["F", "4e", 0, 0.9023, 0.25], ["F", "8f", 0.105, 0.1886, 0.1202], ["F", "8f", 0.2086, 0.091, 0.5327]]}}, "values": {"formation_energy_eV_per_atom": -1.987, "energy_above_hull_meV_per_atom": 98, "cohesive_energy_eV_per_atom": 3.57, "band_gap_eV": 0.0, "states_at_fermi_level_per_eV_per_atom": 0.14, "unenhanced_sommerfeld_coefficient_mJ_per_K2_per_mol_of_atoms": 0.33, "density_g_per_cm3": 6.09, "volume_Å3_per_atom": 15.33, "magnetic_order": "antiferromagnetic", "kind_of_order_is_decided_in_this_method": true, "net_moment_μB_per_formula_unit": 0.0, "formation_energy_with_spin_orbit_eV_per_atom": -1.974, "band_gap_with_spin_orbit_eV": 0.0, "states_at_fermi_level_with_spin_orbit_per_eV_per_atom": 0.14, "dimensions_of_bonding": 3, "is_polar": false, "nearest_neighbours_Å": {"Tc–F": 1.91, "Hg–F": 2.59}, "neighbours": {"Hg": "6 F (2 at 2.59, 2 at 2.61 and 2 at 2.77 Å) [1 more F at 3.28 Å]", "Tc": "6 F (2 at 1.91, 2 at 1.93 and 2 at 1.99 Å) [TcF₆ octahedron]", "F1": "2 Tc at 1.99 Å (132° apart)", "F2": "1 Tc at 1.91 Å and 1 Hg at 2.59 Å (Tc–F–Hg 142°)", "F3": "1 Tc at 1.93 Å and 2 Hg at 2.61 and 2.77 Å"}, "shortest_distances_of_other_pairs_Å": {"Tc–Tc": 3.63, "Hg–Hg": 3.64, "Hg–Tc": 3.99}, "lowest_mixture_of_other_formulas": [{"formula": "TcF4", "space_group": "Fdd2", "share_of_atoms": 0.714, "formation_energy_eV_per_atom": -2.376, "structure_is_from": "our own calculations"}, {"formula": "HgF", "space_group": "I4/mmm", "share_of_atoms": 0.286, "formation_energy_eV_per_atom": -1.358, "structure_is_from": "the Materials Project"}], "energy_above_that_mixture_meV_per_atom": 98}, "notes_on_the_results": {"notes": ["DFT reaches this structure both by itself and after a learned potential has taken the relaxation's first steps. No distortion of lower symmetry was looked for, except any that an order of spins or orbitals brings, so the crystal may be unstable against one.", "The crystal's relaxation moved far from the starting structure.", "Through its 6 F, Hg shares edges with 2 Hg, and corners with 6 Tc. Through its 6 F, Tc shares corners with 6 Hg and 2 Tc (Tc–F–Tc 132°).", "It has no gap, as the valence and conduction bands overlap, by at least 0.26 eV.", "With spin–orbit coupling it has no gap, as the valence and conduction bands overlap by at least 0.26 eV. Without it there is none, as they overlap by at least 0.26 eV. The two overlaps come from different k-points, so a change in them needn't all be the coupling's."]}, "run_times": {"relaxation_and_ground_state": ["The learned potential PET-MAD, first guess at the structure, which DFT may not use (14 atoms): 23 s on 4 vCPUs (AMD EPYC).", "Our DFT code, r²SCAN single point, 4 runs (14 atoms): from 16 s (96 k-points, light settings) to 29 s (75 k-points, spin-polarised, light settings) on 4 vCPUs (Intel Xeon), summing to 84 s.", "Our DFT code, r²SCAN single point, 18 runs (spin-polarised, light settings): from 5 s (14 atoms, 75 k-points) to 22 s (56 atoms, 32 k-points) on 16 vCPUs, summing to 3.3 min.", "Our DFT code, r²SCAN relaxation, 7 runs (14 atoms, spin-polarised): from 19 s (60 k-points, 8 steps) to 73 s (192 k-points, 13 steps) on 16 vCPUs, summing to 4.3 min.", "Our DFT code, r²SCAN single point with band energies, 3 runs (14 atoms, 405 k-points, spin-polarised): from 40 s (bands at 67 k-points) to 64 s (bands at 538 k-points) on 16 vCPUs (Intel Xeon), summing to 2.4 min.", "Our DFT code, r²SCAN single point with density of states (14 atoms, 96 k-points, 768-point k-mesh for the density of states, spin-polarised): 32 s on 16 vCPUs (Intel Xeon).", "Our DFT code, r²SCAN+SOC single point with density of states (14 atoms, 96 k-points, 768-point k-mesh for the density of states): 90 s on 16 vCPUs (Intel Xeon).", "Our DFT code, r²SCAN+SOC single point with band energies (14 atoms, 96 k-points, bands at 21 k-points): 32 s on 16 vCPUs (Intel Xeon).", "Together these used 3.5 vCPU-hours."]}}